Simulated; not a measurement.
{"material": "amorphous Si₇₇Zr₁₅B₈ oxynitride with 55% N", "nominal_atomic_percent": {"B": 3.15, "N": 33.32, "O": 27.26, "Si": 30.35, "Zr": 5.91}, "how_its_cells_were_made": "The learned potential PET-MAD-S 1.6 cooled 6 melts of about 99 atoms (starting temperature 3600 to 4400 K) at 100 to 120 K/ps, with its pressure corrected to DFT's, to 45% of their starting temperature, and then to 300 K in a few ps. VASP, in r²SCAN+rVV10 without spin, then relaxed each glass's atoms and volume at 0 K. Springs kept the hot anions from pairing. So fast a quench leaves more disorder than a real glass has, and the composition may really crystallise or unmix.", "cell": "Number 4 of 6. One cell's values scatter about the glass's.", "atoms_in_the_cell": {"B": 3, "N": 33, "O": 27, "Si": 30, "Zr": 6}, "structure": {"method": "A learned potential's quench, last relaxed in r²SCAN+rVV10 by our DFT code.", "cubic_cell_side_angstrom": 10.578, "positions_angstrom": {"B": [[10.05, 3.77, 4.91], [0.17, 9.11, 1.23], [8.24, 6.15, 1.15]], "N": [[7.55, 9.41, 3.2], [6.0, 2.8, 6.91], [9.26, 2.62, 0.99], [5.62, 7.37, 3.18], [4.94, 10.21, 3.66], [0.31, 5.02, 1.29], [1.23, 9.17, 0.18], [8.0, 9.33, 9.1], [6.27, 8.33, 0.6], [7.67, 1.48, 3.1], [3.76, 0.92, 6.15], [8.1, 6.3, 10.28], [8.21, 1.61, 7.82], [2.24, 6.04, 3.14], [7.27, 3.81, 4.66], [1.36, 1.99, 0.98], [10.12, 0.46, 9.96], [10.25, 4.67, 5.97], [2.49, 8.73, 4.11], [5.6, 10.53, 9.05], [5.44, 5.51, 0.44], [4.09, 3.77, 5.7], [8.25, 4.21, 8.3], [5.97, 7.57, 8.84], [10.48, 9.98, 4.88], [0.74, 7.35, 5.38], [9.65, 3.75, 3.53], [2.09, 6.54, 0.45], [9.57, 2.26, 5.33], [9.19, 6.83, 7.56], [5.45, 4.76, 2.93], [5.25, 9.17, 6.49], [8.08, 7.09, 2.21]], "O": [[3.82, 2.2, 8.28], [2.1, 9.46, 6.6], [1.04, 1.57, 3.72], [2.8, 0.24, 2.34], [6.1, 2.57, 9.43], [3.5, 8.45, 1.6], [8.21, 4.87, 1.74], [10.56, 9.04, 8.29], [0.19, 2.81, 9.18], [3.31, 8.42, 9.38], [0.32, 7.8, 2.2], [0.02, 5.45, 9.24], [5.81, 5.55, 5.78], [3.82, 3.59, 1.42], [0.2, 10.24, 2.17], [7.66, 0.49, 0.57], [3.45, 6.61, 5.43], [3.94, 5.84, 7.71], [3.84, 1.55, 0.03], [8.85, 6.85, 4.8], [6.44, 2.8, 1.25], [2.25, 3.98, 10.05], [8.44, 9.25, 6.6], [6.45, 0.57, 5.28], [9.39, 8.98, 0.8], [1.09, 1.36, 6.43], [1.97, 0.29, 8.63]], "Si": [[10.51, 1.99, 10.55], [2.58, 8.18, 0.19], [1.22, 9.03, 5.29], [9.93, 6.37, 5.99], [4.32, 2.45, 6.76], [1.33, 0.86, 2.29], [0.21, 1.07, 5.03], [6.35, 6.71, 10.28], [9.06, 8.52, 7.91], [4.88, 1.46, 9.37], [5.43, 4.05, 1.4], [6.65, 0.16, 3.67], [8.96, 5.67, 8.89], [6.3, 9.09, 9.65], [6.77, 8.21, 2.23], [4.17, 5.39, 6.2], [3.5, 9.51, 2.94], [9.64, 4.05, 1.89], [1.16, 6.37, 1.92], [1.18, 5.17, 10.34], [8.78, 10.13, 10.42], [7.75, 1.88, 1.41], [8.34, 2.67, 4.13], [2.22, 7.03, 4.46], [2.82, 2.77, 0.44], [0.77, 10.01, 9.35], [4.86, 10.34, 5.41], [2.33, 0.44, 7.04], [5.94, 3.88, 5.61], [7.13, 2.9, 8.22]], "Zr": [[4.25, 6.26, 2.2], [9.77, 2.94, 7.48], [9.35, 8.49, 3.59], [7.07, 10.53, 7.29], [4.32, 7.86, 7.75], [7.01, 5.8, 3.71]]}}, "density": {"method": "The volume that VASP's r²SCAN+rVV10 gave after the learned potential's quench.", "known_error": "It was 4% from the measured density (root mean square) in 45 oxide glasses and dense films.", "g_per_cm3": 3.25}, "thermal_conductivity": {"method": "Calculated by the harmonic theory of Allen and Feldman, in r²SCAN+rVV10 without spin, by our plane-wave PAW DFT code. That relaxed the cell's atoms again at its volume, to 0.003 eV/Å, and found its force constants by perturbation theory, at 500 eV and Γ. They were interpolated to 4×4×4 wavevectors, with the long-ranged forces of the Born charges. A mode's diffusivity sums its couplings to the others by the heat flux, and we gave that sum's delta function a Gaussian's standard deviation of 1.7 meV, which is four spacings of the lower half of the modes. The modes have Bose–Einstein statistics, and the structure is frozen at every temperature. Anharmonicity, the long free paths of sound waves, any electrons' heat and a film's interfaces are left out.", "known_error": "It usually reads low, and it failed its check on films. For about 55 bulk oxide glasses at room temperature, it gave a median 0.8 of the measured value, and 0.65 to 1.1 for eight in ten. About a quarter of those were measured as diffusivities, which we multiplied by our own heat capacities. For 19 oxide and nitride films the median was 0.8 too, but that range was 0.5 to 1.6, and it predicted the changes between one laboratory's films no better than assuming none. In–Zn and In–Ga–Zn oxides read 0.45 to 0.75, and no oxide of Hf or Zr could be checked. Other temperatures are nearly unchecked, and the cold values can be much lower still, as Si₃N₄'s was at 100 K.", "at_300_k_w_per_m_k": 0.985, "along_x_y_and_z_at_300_k_w_per_m_k": [0.959, 1.1, 0.9], "by_temperature_w_per_m_k": {"100 K": 0.395, "150 K": 0.605, "200 K": 0.767, "250 K": 0.89, "300 K": 0.985, "400 K": 1.11, "500 K": 1.2, "600 K": 1.25}}, "dielectric_response": {"method": "Perturbation theory in r²SCAN+rVV10 by our DFT code, on a shifted 2×2×2 mesh, with the ions' part from the harmonic modes at Γ. One soft mode can dominate that part in a cell.", "known_error": "These weren't themselves checked against measurements. In 356 oxide cells both constants were a median 2% above those of a method in VASP, whose static constant erred by about 25% against measured oxides. That one was 1.6 to 1.8 times too high for five of nine films with much La or Zr, and only 0.4 to 0.6 of the four highest measured constants, those of Nb₂O₅, SrTa₂O₆, LaLuO₃ and a bismuth borate.", "electronic_dielectric_constant": 3.68, "static_dielectric_constant": 8.95, "mean_born_charges_e": {"B": 2.16, "N": -2.38, "O": -1.99, "Si": 3.3, "Zr": 4.44}}, "run_times": ["r²SCAN+rVV10 relaxation, perturbation theory with a field and Allen–Feldman sums in our DFT code (99 atoms): 359 s on 16 vCPUs (AMD EPYC)."]}